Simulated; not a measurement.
{"formula": "In2BP3O12", "space_group": "P6_3/m", "property": "the band gap in LAK, TASK, mTASK or HLE17, semilocal stand-ins for a hybrid", "method": {"name": "a meta-GGA made for gaps, starting from the crystal as relaxed in r²SCAN", "program": "VASP 6.6.1", "settings": {"functional": "LAK"}, "run_in": "LAK", "in_general": "Each meta-GGA is self-consistent on the ground state's structure and magnetic order, without spin–orbit coupling. Against measured gaps, our mean signed errors for s–p semiconductors and for insulators over 4.5 eV were: TASK +0.1 and −0.5 eV, mTASK +0.4 and +0.5, LAK −0.2 and −2.4, HLE17 −0.3 and −1.7, and r²SCAN −0.6 and −2.5. All were low for oxides with empty d shells, and TASK averaged −0.7 in oxides and fluorides. VASP gives the levels, and our own scripts find the band edges. Any check in GPAW calls Libxc through a wrapper of our own for LAK and HLE17, and makes some of its PAW files afresh."}, "values": {"band_gap_in_LAK_in_eV": 4.97, "excess_of_the_least_direct_gap_over_the_band_gap_in_LAK_in_eV": 0}, "structure": {"cell": {"a": 8.205, "c": 7.8}, "sites": [["In", "4f", "1/3", "2/3", 0.0447], ["B", "2a", 0, 0, 0.25], ["P", "6h", 0.3501, 0.0417, 0.25], ["O", "6h", 0.0612, 0.1878, 0.25], ["O", "6h", 0.1244, 0.5131, 0.25], ["O", "12i", 0.1542, 0.735, 0.5866]], "relaxed_in": "r²SCAN", "starting_structure": "a measured one from the Crystallography Open Database"}, "notes_on_the_results": {"notes": ["Band gap in LAK, by VASP, on the structure that r²SCAN gave: 4.97 eV, direct, at Γ.", "Band gap in r²SCAN itself, by our DFT code in the ground state: 4.86 eV, direct, at Γ."]}, "run_times": {"this_calculation": ["VASP, LAK ground state and band-edge search (36 atoms, 3×3×3 k-mesh): 24 min on 16 vCPUs (AMD EPYC)."]}}